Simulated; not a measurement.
{"formula": "Fr2CuO2", "space_group": "I4/mmm", "property": "orbital make-up of the electronic states", "method": {"name": "r²SCAN+rVV10, with Löwdin's projections of the states", "program": "our DFT code", "known_error": "In our tests on 61 crystals, our DFT code and VASP agreed within 0.05 eV on a centre and 1 point on a share nine times in ten, but another choice of orbitals often changes a share by 10 to 60% of itself, and typically moves a centre by 0.1 eV, or by 0.3 for an early metal's d and 0.7 for a metal's p."}, "notes": ["Our DFT code projects the states on free atoms' orbitals, made orthogonal by Löwdin's method, and our own script averages over energy, so counts and shares are approximate.", "A shell's centre is the mean energy of the middle 80% of its filled states, over all its element's atoms, and its marks are the means around their 10% and 90% points. Its count includes its share of the bonds, so a formally empty shell has one too.", "What a shell has below the lowest energy that is counted, as in the 2s bands of N, O and F, is left out, so its count can be short.", "Energies are from the Fermi level, and states are counted down to −12 eV. A shell may have gaps between its marks, so its centre is a mean and needn't be a level. Weight in a distant band can pull a mark far out, and the centre too.", "Densities of states are of both spins, and are converged to about 5%, except beside narrow peaks and in dips. Those at the Fermi level are averaged over about 0.1 eV, so beside a steep edge they take in its tail.", "The empty d shell of Fr isn't projected on, though those of Ca, Sr and Ba are. So the other atoms' figures take in part of that weight, and can read up to about a fifth higher than they would beside one of those three.", "The rest of the states lies in shells that aren't named, such as most elements' outer s, or in no orbital, as between the atoms. Most metals' empty p shells aren't projected on, so their neighbours' counts and shares take in part of that weight.", "The values leave out spin–orbit coupling.", "The remaining notes are on the crystal's structure and ground state.", "Nearly all the compounds of Fr from which the hull is built are copies of like elements' compounds, so a missing competing phase is likelier than usual.", "r²SCAN binds monovalent Cu in oxides too weakly against divalent Cu and the metal, by about 0.1 eV for each Cu atom in our test against measurement. So it makes Cu₂O unstable against CuO and Cu, though the real one is stable.", "Without a U, r²SCAN+rVV10 can turn an insulating oxide or halide with moments into a metal.", "r²SCAN+rVV10 can give a metal moments that are too large, or that the real one lacks, and can choose the wrong order."], "caution": "The crystal's structure or ground state is in some doubt; see the notes after the results.", "structure": {"cell": {"a": 4.38, "c": 13.868}, "sites": [["Fr", "4e", 0, 0, 0.3473], ["Cu", "2a", 0, 0, 0], ["O", "4e", 0, 0, 0.1239]], "relaxed_in": "r²SCAN+rVV10", "starting_structure": "a guess, made by putting other elements into another crystal's structure, with its cell estimated from like compounds, by learned potentials and a fit to DFT's volumes"}, "values": {"filled_shells": {"Cu 3d": {"electrons_per_atom": 9.3, "centre_eV": -2.91, "lower_mark_eV": -4.6, "upper_mark_eV": -1.2}, "O 2p": {"electrons_per_atom": 5.2, "centre_eV": -2.52, "lower_mark_eV": -5.1, "upper_mark_eV": -0.8}}, "states_at_the_fermi_level_per_eV_per_atom": 0.66, "mean_states_per_eV_per_atom_in_ranges_from_the_fermi_level": {"−1.5 to 0 eV": 0.46, "−0.3 to 0 eV": 0.66, "0 to 0.3 eV": 0.64, "0 to 1.5 eV": 0.13}, "shares_at_the_fermi_level_percent": {"O 2p": 60, "Cu 3d": 35, "the rest": 5}, "states_at_the_fermi_level_per_eV_per_atom_of_its_element": {"Cu 3d": 1.15, "O 2p": 1.0}}, "ground_state": {"method": "r²SCAN+rVV10", "program": "our DFT code", "energy_above_hull_meV_per_atom": 51, "magnetic_order": "ferromagnetic", "kind_of_order_is_decided_in_this_method": false}, "notes_on_the_results": {"notes": ["Within 1.5 eV of the Fermi level the density of states, per eV and atom and averaged over about 0.1 eV, is highest (0.87) at the lower end of that range. Within 1.5 eV of the Fermi level it is lowest (0.000) at +1.25 eV.", "The remaining notes are on the crystal's structure and ground state.", "The magnetic order is undecided, since the lowest states are too close to rank with confidence."]}, "run_times": {"this_property": ["Our DFT code, r²SCAN+rVV10 single point with density of states (5 atoms, 9×9×9 k-mesh, 16×16×16 k-mesh for the density of states, spin-polarised): 74 s on 16 vCPUs (Intel Xeon)."]}}